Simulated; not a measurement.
{"formula": "Mn2SiO4", "space_group": "P2_12_12_1", "property": "the elastic constants, and the bulk, shear and Young's moduli", "method": {"name": "small strains, starting from the crystal as relaxed in rVV10", "program": "VASP 6.6.1", "run_in": "rVV10", "as_run": ["VASP strained the relaxed crystal, in rVV10."], "by_quantity": ["bulk modulus: rVV10, Hill's mean"], "in_general": "The cell is strained slightly along each independent direction, its atoms are relaxed, and the elastic constants are read from the stresses, in the ground state's own method and magnetic order. The moduli are Hill's means for a dense polycrystal at 0 K. They say how a perfect crystal gives at first, and nothing of when it yields or breaks. Our DFT code, VASP or ABINIT gives the forces and stresses, and our own scripts fit the constants to them. Outside our DFT code they also relax the atoms, and they correct VASP's stress for its cutoff."}, "notes": ["VASP strained the relaxed crystal, in rVV10."], "structure": {"cell": {"a": 4.956, "b": 6.271, "c": 10.766}, "sites": [["Mn", "4a", 0.0077, 0.0413, 0.0363], ["Mn", "4a", 0.0112, 0.1937, 0.7182], ["Si", "4a", 0.057, 0.536, 0.1494], ["O", "4a", 0.1834, 0.7559, 0.0867], ["O", "4a", 0.1867, 0.3338, 0.0708], ["O", "4a", 0.2086, 0.5337, 0.2891], ["O", "4a", 0.2263, 0.9723, 0.8404]], "relaxed_in": "rVV10", "starting_structure": "a measured one from the Crystallography Open Database"}, "values": {"bulk_modulus_in_GPa": 76, "shear_modulus_in_GPa": 34, "Young's_modulus_in_GPa": 89}, "notes_on_the_results": {"notes": ["Elastic constants in GPa (atoms relaxed under strains of about 1%, x along a and y in the plane of a and b): C₁₁ = 170, C₁₂ = 72.2, C₁₃ = 36.6, C₂₂ = 180, C₂₃ = 57.3, C₃₃ = 78.0, C₄₄ = 25.4, C₅₅ = 34.2, C₆₆ = 31.3.", "A polycrystal, by Hill's mean: bulk modulus 76.1 GPa, shear modulus 33.9 GPa, Young's modulus 88.5 GPa, Poisson's ratio 0.31."]}, "run_times": {"this_calculation": ["The learned potential PET-OMat, finite-difference Hessian to precondition DFT's relaxation, 7 runs (28 atoms): 11 to 16 s each on 4 vCPUs (Intel Xeon), summing to 1.7 min.", "VASP, rVV10 relaxation in a fixed cell for the elastic constants, 7 runs (28 atoms, 60 k-points, spin-polarised): from 22 min (3 steps) to 43 min (5 steps) on 32 vCPUs, summing to 3.8 h.", "Together these used 123 vCPU-hours."]}}